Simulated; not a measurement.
{"formula": "Rb2TlMn2Cl7", "space_group": "I4/mmm", "property": "magnetic ground state among collinear orders", "method": {"name": "r²SCAN+U+rVV10 (U = 1.7 eV on Mn)", "program": "dft", "known_error": "On oxides and halides with a U in our tests, it told rightly whether a magnet has a net moment or is an antiferromagnet in 158 of 184, missed measured ordered moments by 0.3 μB on average, and gave an order to 10 of 11 that really have none. Its competing phases and elements may have used any of our builds. Put on one zero, their energies agreed within 0.13 meV per atom in nine of ten, but about one magnetic run in fifty ended in another state."}, "notes": ["The moments are spins alone, and a site's is that within a sphere whose radius is about 0.4 of its atom's shortest bond.", "The values with spin–orbit coupling rest on a further run, with no atom moved and the spins started along c. All the others leave it out.", "In our tests on five chlorides and bromides, the gap in r²SCAN with a U was up to 1.5 eV too narrow.", "With spin–orbit coupling a gap in r²SCAN+U+rVV10 is usually too narrow, so it needn't be nearer the real one than the gap without."], "caution": "Some of these results are doubtful; see the notes after them.", "structure": {"cell": {"a": 5.003, "c": 25.943}, "sites": [["Rb", "4e", 0, 0, 0.1812], ["Tl", "2a", 0, 0, 0], ["Mn", "4e", 0, 0, 0.4022], ["Cl", "2b", 0, 0, 0.5], ["Cl", "4e", 0, 0, 0.306], ["Cl", "8g", 0, 0.5, 0.0938]], "relaxed_in": "r²SCAN+U+rVV10 (U = 1.7 eV on Mn)", "starting_structure": "a calculated one from the Alexandria database"}, "values": {"magnetic_order": "antiferromagnetic", "kind_of_order_is_decided_in_this_method": true, "net_moment_μB_per_formula_unit": 0.0, "site_moments_μB": {"Mn": [4.43, -4.43]}, "with_spin_orbit": {"sizes_of_spin_moments_μB": {"Mn": 4.43}}, "without_it_on_the_same_k_points": {"sizes_of_spin_moments_μB": {"Mn": 4.43}}, "list_of_orders": [{"order": "the ground state's order (spins opposed in all of the Mn–Mn pairs at 5.02 Å, all at 5.10 Å and half at 8.65 Å)", "energy_meV_per_magnetic_atom": -38}, {"order": "spins opposed in all of the Mn–Mn pairs at 5.02 Å, none at 5.10 Å and half at 8.65 Å", "energy_meV_per_magnetic_atom": -34}, {"order": "spins opposed in half of the Mn–Mn pairs at 5.02 Å, all at 5.10 Å and half at 8.65 Å", "energy_meV_per_magnetic_atom": -25}, {"order": "spins opposed in half of the Mn–Mn pairs at 5.02 Å, none at 5.10 Å and half at 8.65 Å", "energy_meV_per_magnetic_atom": -18.3}, {"order": "parallel spins", "energy_meV_per_magnetic_atom": 0}]}, "ground_state": {"method": "r²SCAN+U+rVV10", "program": "dft", "energy_above_hull_meV_per_atom": 8}, "notes_on_the_results": {"notes": ["By their coarse meshes of k-points, the list's energies can be several meV off.", "Spins are opposed in all of the Mn–Mn pairs at 5.00 Å and in all at 5.07 Å. The pairs that Cl bridges at over 140° are Mn–Cl–Mn at 5.00 Å (175°) and 5.07 Å (180°), all opposed.", "This is the lowest state found from eight collinear starts. The list's distances and energies, per Mn, are from rougher runs with fewer k-points, on the structure relaxed from parallel spins. With the two compared states relaxed and with the full k-points, this state lies 39 meV per Mn below parallel spins. The list leaves out further states, from −8.5 up."]}}